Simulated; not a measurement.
{"formula": "Tl2CdSnSe4", "space_group": "I-42m", "property": "spin–orbit splittings at the band edges", "method": {"name": "r²SCAN with spin–orbit coupling", "program": "dft", "known_error": "In our tests on 11 semiconductors with no atom heavier than tellurium, r²SCAN's split-off energies were typically 5% under the measured ones (in Carrier and Wei, arXiv:cond-mat/0403409), while its gaps are usually too narrow, and its spin splittings have had only one test against measurement (Sakano et al., arXiv:1205.3005)."}, "notes": ["The bands, and so the gap, were made self-consistent with spin–orbit coupling, with no atom moved.", "Coordinates of k are in the reciprocal axes of the conventional cell.", "The remaining notes are on the crystal's structure and ground state.", "Without spin–orbit coupling, a narrow gap in r²SCAN+rVV10 of a compound of Sb, Te, Hg or Tl can be too wide as well as too narrow.", "With spin–orbit coupling a gap in r²SCAN+rVV10 is usually too narrow, so it needn't be nearer the real one than the gap without."], "structure": {"cell": {"a": 8.045, "c": 6.885}, "sites": [["Tl", "4c", 0, 0.5, 0], ["Cd", "2a", 0, 0, 0], ["Sn", "2b", 0, 0, 0.5], ["Se", "8i", 0.1739, 0.1739, 0.2655]], "relaxed_in": "r²SCAN+rVV10", "starting_structure": "a calculated one, made by putting other elements into a structure from the Materials Project or the Crystallography Open Database and relaxing it with the learned potential PET-OMat"}, "values": {"r²SCAN_gap_without_the_coupling_eV": 0.96, "r²SCAN_gap_with_the_coupling_eV": 0.73, "valence_top_at": "zone-boundary point k = (1, 0, 0)", "conduction_bottom_at": "zone-boundary point k = (1, 0, 0)", "valence_spin_splitting_meV": 0, "valence_spin_splitting_coefficient_α_eV_Å": "under 0.05", "conduction_spin_splitting_meV": 0, "conduction_spin_splitting_coefficient_α_eV_Å": "under 0.05"}, "measured": ["Measured: band gap 1.39 eV (optical)."], "ground_state": {"method": "r²SCAN+rVV10", "program": "dft", "energy_above_hull_meV_per_atom": 0, "magnetic_order": "none"}, "notes_on_the_results": {"notes": ["Without the coupling, neither edge is a threefold level that lies clear of the other bands, so no split-off energy is given.", "Spins at the valence edge: the band's two branches lie within 1 meV of each other. Near the zone-boundary point k = (1, 0, 0) they have no splitting that is linear in k, or one with a coefficient under 0.05 eV Å. The fit gives about 0.008, which is too small to be resolved here.", "Spins at the conduction edge: the band's two branches lie within 1 meV of each other. Near the zone-boundary point k = (1, 0, 0) they have no splitting that is linear in k, or one with a coefficient under 0.05 eV Å. The fit gives about 0.035, which is too small to be resolved here."]}, "run_times": {"this_property": ["r²SCAN single point, 2 runs (8 atoms): 10 s (45 k-points) and 12 s (192 k-points) on 4 vCPUs (AMD EPYC).", "r²SCAN single point with band energies, 2 runs (8 atoms, 5×5×5 k-mesh): 12 s (bands at 3 k-points) and 16 s (bands at 59 k-points) on 4 vCPUs (AMD EPYC).", "r²SCAN+SOC single point with band energies (8 atoms, 4×4×4 k-mesh, with a search for the band edges over many further k-points): 40 s on 16 vCPUs (AMD EPYC).", "Together these used 14 vCPU-minutes."]}}